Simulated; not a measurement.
{"formula": "MoS2", "space_group": "P6_3/mmc", "property": "a dopant's or impurity's charge states, levels and formation energy", "of": {"defect": "Si on Mo's site"}, "series": ["Guests on Mo's site in MoS2 (P6_3/mmc)", "Si on Mo's site in different crystals"], "results": {"r²SCAN+rVV10": {"method": {"name": "r²SCAN+rVV10 supercell at one k-point, searched from several starting structures in PBEsol, corrected for its size, and set against HSE06's band edges, with the energies of the states that are stable or nearly so from a larger supercell of 114 atoms at four k-points", "program": "VASP 6.6.1 for the supercells and the alignment of the band edges, and our DFT code for the host's permittivities, gap in HSE06 and competing phases, with our own scripts for the search, the relaxations and the size correction", "known_error": "As it's run here, against 16 measured levels of s and p elements on a site (12 in Si or Ge), this method was 0.09 eV off on average, or 7% of the gap (34% at worst), where guessing mid-gap is 31% off. That passed our mark. It gave no value for 2 more. The tests of the method as it's run here weren't blind: the calculation, and our rules for which values count, were refined after results on those cases had been seen, though nothing was fitted to them. Formation energies were checked only for 8 interstitial 3d metals in Si, and were 0.43 eV (16%) from measured ones on average, and mostly too low.", "formation_energies": "They are VASP's, all lowered by 0.06 eV, which is our DFT code's difference from it on single points at a charge of −2, each with its own elements. That is because VASP's PAW files here are lighter."}, "values": {"host_band_gap_in_HSE06_eV": 1.48, "stable_charges": [0, -1, -2], "transition_levels": [{"charges": "0/-1", "above_valence_band_eV": 0.41, "below_conduction_band_eV": 1.06}, {"charges": "-1/-2", "above_valence_band_eV": 0.66, "below_conduction_band_eV": 0.82}], "formation_energy_with_fermi_level_at_valence_band_top_eV": {"+1": 3.85, "0": 3.49, "-1": 3.9, "-2": 4.56}, "formation_energy_with_fermi_level_in_mid_gap_eV": 3.08, "growth_for_these_energies": {"favours_the_defect": "most", "chemical_potentials_from_elements_at_0_K_eV": {"Si": -0.26, "Mo": -0.98}, "in_equilibrium_with": ["solid SiS₂ from the Materials Project"]}, "unpaired_electrons": {"0": null, "-1": 1, "-2": 0}, "capture_of_a_carrier": {"check_of_the_relaxation_energy": {"method": "r²SCAN+rVV10 in VASP, on its own structures, corrected for each cell's size", "in_the_first_supercell_at_one_k_point_eV": 0.04, "in_114_atoms_with_four_k_points_eV": 0.04}, "charge_before": -1, "captures": "electron", "zero_phonon_line_eV": 0.82, "relaxation_energy_eV": 0.04, "mean_phonon_energy_meV": null, "huang_rhys_factor": null, "classical_barrier_to_nonradiative_capture_eV": null, "emission_peak_if_radiative_eV": 0.78, "emission_width_at_300_K_eV": 0.1}}, "bader_charges": {"method": "Bader's partition of r²SCAN+rVV10's density in our DFT code, on VASP's structures and spins, in units of e. They are usually much smaller than formal charges.", "by_the_cell's_charge": {"0": {"guest": 2.35, "atom_that_it_replaces": 1.32, "nearest_neighbours": [{"element": "S", "count": 5, "mean_charge": -0.89, "in_the_perfect_crystal": -0.66}]}, "−1": {"guest": 2.3, "atom_that_it_replaces": 1.32, "nearest_neighbours": [{"element": "S", "count": 6, "mean_charge": -0.87, "in_the_perfect_crystal": -0.66}]}, "−2": {"guest": 2.33, "atom_that_it_replaces": 1.32, "nearest_neighbours": [{"element": "S", "count": 6, "mean_charge": -0.9, "in_the_perfect_crystal": -0.66}]}}}, "second_code": {"method": "Our DFT code repeated the stable states in r²SCAN+rVV10 as single points on VASP's structures and spins, with its own PAW files and its own energies of the elements. It then searched each for a lower electronic state, with the spin free and the atoms held. The structures, the band edges, any change in a larger supercell and any hydrogen-like estimate are taken from the first calculation, so those aren't checked.", "levels_above_valence_band": {"(0/−1)": {"VASP_eV": 0.41, "dft_eV": 0.4, "difference_as_percent_of_the_gap": -0.9}, "(−1/−2)": {"VASP_eV": 0.66, "dft_eV": 0.64, "difference_as_percent_of_the_gap": -1.5}}, "formation_energy_from_the_elements_in_mid_gap": {"VASP_eV": 3.86, "dft_eV": 3.8, "difference_as_percent": -1.5}, "search_by_charge": {"0": "It found no state more than 0.05 eV lower.", "−1": "It found no state more than 0.05 eV lower.", "−2": "It found no state more than 0.05 eV lower."}}, "g0w0": {"method": "Our DFT code ran G₀W₀ from r²SCAN, without spin–orbit coupling, on the host's own cell, with a k-mesh of 5×5×2, and on the defect's closed shells, with the supercell's 54 sites and one k-point. A closed shell's quasiparticle gives the level with the atoms held, and our own code corrects that for the cell's size, taking its charge as a point. It also adds the change that treating the layers as dielectric slabs makes to r²SCAN+rVV10's level in that cell. VASP's energy of the relaxation that follows is added where an electron leaves, and subtracted where one arrives. A level that takes several electrons at once is the mean of its steps. These levels weren't converged in the cell's size or checked against measurements, and a d or f level can depend strongly on the functional from which G₀W₀ starts.", "host's_gap_eV": 1.41, "levels": {"(−1/−2)": {"r²SCAN+rVV10's_level_as_percent_of_HSE06's_gap": 45, "G₀W₀'s_level_above_its_valence_band_eV": 0.64, "as_percent_of_its_gap": 46, "steps": [{"from_charge": -2, "to_charge": -1, "G₀W₀'s_level_with_the_atoms_held_eV": 0.71, "r²SCAN+rVV10's_relaxation_energy_eV": 0.03, "change_in_a_larger_supercell_eV": -0.1}]}}}}, "HSE06": {"method": {"name": "HSE06 supercell at one k-point, with the atoms relaxed from where r²SCAN+rVV10 left them after a search in PBEsol, and corrected for its size, with r²SCAN+rVV10's changes of energy in a larger supercell of 114 atoms at four k-points", "program": "Our DFT code, after the semilocal runs in VASP 6.6.1, with our own scripts for the search, the relaxations and the size correction", "known_error": "As it's run here, against 18 measured levels of s and p elements on a site (13 in Si or Ge), this method was 0.08 eV off on average, or 9% of the gap (36% at worst), and mostly too high, where guessing mid-gap is 32% off. That passed our mark. The tests of the method as it's run here weren't blind: the calculation, and our rules for which values count, were refined after results on those cases had been seen, though nothing was fitted to them."}, "values": {"host_band_gap_eV": 1.35, "stable_charges": [0, -1, -2], "transition_levels": [{"charges": "0/-1", "above_valence_band_eV": 0.19, "below_conduction_band_eV": 1.16}, {"charges": "-1/-2", "above_valence_band_eV": 0.48, "below_conduction_band_eV": 0.87}], "capture_of_a_carrier": {"check_of_the_relaxation_energy": {"method": "r²SCAN+rVV10 in VASP, on its own structures, corrected for each cell's size", "in_the_first_supercell_at_one_k_point_eV": 0.04, "in_114_atoms_with_four_k_points_eV": 0.04}, "charge_before": -1, "captures": "electron", "zero_phonon_line_eV": 0.87, "relaxation_energy_eV": 0.07, "mean_phonon_energy_meV": null, "huang_rhys_factor": null, "classical_barrier_to_nonradiative_capture_eV": null, "emission_peak_if_radiative_eV": 0.8, "emission_width_at_300_K_eV": 0.15}}}, "DD-RSH-CAM": {"method": {"name": "DD-RSH-CAM supercell at one k-point, with the atoms relaxed from where r²SCAN+rVV10 left them after a search in PBEsol, and corrected for its size, with r²SCAN+rVV10's changes of energy in a larger supercell of 114 atoms at four k-points", "program": "Our DFT code, after the semilocal runs in VASP 6.6.1, with our own scripts for the search, the relaxations and the size correction", "known_error": "As it's run here, against 16 measured levels of s and p elements on a site (13 in Si or Ge), this method was 0.10 eV off on average, or 10% of the gap (42% at worst), and mostly too high, where guessing mid-gap is 31% off. That passed our mark. It gave no value for 2 more. The tests of the method as it's run here weren't blind: the calculation, and our rules for which values count, were refined after results on those cases had been seen, though nothing was fitted to them."}, "values": {"host_band_gap_eV": 1.38, "stable_charges": [0, -1, -2], "transition_levels": [{"charges": "0/-1", "above_valence_band_eV": 0.22, "below_conduction_band_eV": 1.15}, {"charges": "-1/-2", "above_valence_band_eV": 0.51, "below_conduction_band_eV": 0.87}], "capture_of_a_carrier": {"check_of_the_relaxation_energy": {"method": "r²SCAN+rVV10 in VASP, on its own structures, corrected for each cell's size", "in_the_first_supercell_at_one_k_point_eV": 0.04, "in_114_atoms_with_four_k_points_eV": 0.04}, "charge_before": -1, "captures": "electron", "zero_phonon_line_eV": 0.87, "relaxation_energy_eV": 0.08, "mean_phonon_energy_meV": null, "huang_rhys_factor": null, "classical_barrier_to_nonradiative_capture_eV": null, "emission_peak_if_radiative_eV": 0.79, "emission_width_at_300_K_eV": 0.15}}}}, "agreement": "The functionals r²SCAN+rVV10, HSE06 and DD-RSH-CAM agree that this defect can turn negative (an acceptor level), and that it is stable at a charge of 0, −1 and −2. A level counts here however deep it is, and needn't dope the crystal. Of the levels that can be compared, (0/−1) differs most: r²SCAN+rVV10, HSE06 and DD-RSH-CAM put it 28%, 14% and 16% of the way up their gaps, and differ by 14% of the gap. These results aren't independent: the hybrids start from r²SCAN+rVV10's structures and spins, or from each other's, and try no other charge, and r²SCAN+rVV10 takes HSE06's band edges.", "formation_energy_from_the_elements_in_mid_gap": {"about": "The guest comes from its element at 0 K, and any atom that it replaces returns to its own, so no compound limits their chemical potentials. The Fermi level is in the middle of HSE06's gap, and each method has its own lowest charge there. The elements have r²SCAN's structures and magnetic orders in each method, but for weak moments and moves worth under 0.05 eV, and any change that r²SCAN found in a larger supercell is added in each. Unless it's noted otherwise, the r²SCAN and rev-vdW-DF2 values are VASP's, shifted by our DFT code's difference from it on single points in r²SCAN. The HSE06 value comes from the same code and supercells as its levels, with no dispersion forces. The rev-vdW-DF2 value comes from single points in VASP on r²SCAN's structures and spins, at each charge within 0.5 eV of the lowest in r²SCAN. HSE06's and rev-vdW-DF2's formation energies haven't been checked against measurements. HSE06's value rests on elemental Mo, and a hybrid is poorly suited to a metal with partly filled d bands.", "r²SCAN+rVV10": {"program": "VASP, shifted towards our DFT code", "charge": -2, "energy_eV": 3.8}, "HSE06": {"program": "our DFT code", "charge": -2, "energy_eV": 3.65, "by_charge_with_fermi_level_at_valence_band_top_eV": {"0": 4.33, "−1": 4.52, "−2": 5.0}}, "rev-vdW-DF2": {"program": "VASP, shifted towards our DFT code", "charge": -2, "energy_eV": 3.56}, "agreement": {"on_the_sign": "they agree", "spread_eV": 0.24, "spread_as_percent_of_the_mean_size": 7}}, "explaining_quantities": {"about": "These are for the first supercell, and the charges that came out stable, except those whose energy is only an estimate. Each functional relaxes from the last one's structure, and stops once it's predicted to gain under 8 meV more (16 in r²SCAN, after its first step), so distances may be a few hundredths of an Å off its own minimum, or still the last one's. One k-point can split bonds that should be equal, by as much as 6% for a soft centre in a narrow gap, and so a splitting of that size doesn't show a real distortion. A guest's move off its site may be false too. Orbitals are Kohn–Sham ones at the supercell's one k-point, which misses the band edges, and count from that functional's own valence-band top with no correction for the cell's charge, so they aren't transition levels. The nearest atoms needn't all be bonded.", "host_band_edges_on_r²SCAN+rVV10's_structure_with_the_mean_potentials_aligned": {"r²SCAN+rVV10": {"valence_band_top_eV": 0.0, "conduction_band_bottom_eV": 1.02}, "HSE06": {"valence_band_top_eV": -0.29, "conduction_band_bottom_eV": 1.19}}, "host_static_permittivity_in_r²SCAN_principal_values": [5.8, 14.8, 14.8], "r²SCAN+rVV10": {"moments_and_shares": "within VASP's atomic spheres", "nearest_atoms_of_the_replaced_atom_Å": {"S": [2.4, 2.4, 2.4, 2.4, 2.4, 2.41]}, "by_charge": {"0": {"is_settled": false, "nearest_atoms_Å": {"S": [2.22, 2.22, 2.27, 2.27, 2.28], "Mo": [2.85]}, "guest_off_its_site_Å": 0.52, "largest_move_of_a_host_atom_Å": 0.37, "the_cell's_moment_μB": 2, "moment_on_the_guest_μB": 0.02, "highest_filled_orbital": {"eV": -0.33, "percent_on_the_guest": 1}, "lowest_empty_orbital": {"eV": 0.0, "percent_on_the_guest": 1}}, "-1": {"no_atom_moved_in_this_functional": true, "nearest_atoms_Å": {"S": [2.33, 2.33, 2.33, 2.33, 2.33, 2.33]}, "guest_off_its_site_Å": 0.01, "largest_move_of_a_host_atom_Å": 0.08, "the_cell's_moment_μB": 1, "moment_on_the_guest_μB": 0.01, "highest_filled_orbital": {"eV": 0.11, "percent_on_the_guest": 0}, "lowest_empty_orbital": {"eV": 0.39, "percent_on_the_guest": 1}}, "-2": {"no_atom_moved_in_this_functional": true, "nearest_atoms_Å": {"S": [2.32, 2.32, 2.32, 2.32, 2.33, 2.33]}, "guest_off_its_site_Å": 0.02, "largest_move_of_a_host_atom_Å": 0.09, "the_cell's_moment_μB": 0, "highest_filled_orbital": {"eV": 0.56, "percent_on_the_guest": 1}, "lowest_empty_orbital": {"eV": 1.16, "percent_on_the_guest": 0}}}}, "HSE06": {"moments_and_shares": "Hirshfeld's and Voronoi's, in our DFT code", "nearest_atoms_of_the_replaced_atom_Å": {"S": [2.39, 2.39, 2.39, 2.39, 2.39, 2.39]}, "by_charge": {"0": {"nearest_atoms_Å": {"S": [2.2, 2.2, 2.26, 2.26, 2.28], "Mo": [2.86]}, "guest_off_its_site_Å": 0.51, "largest_move_of_a_host_atom_Å": 0.36, "the_cell's_moment_μB": 2, "moment_on_the_guest_μB": 0.05, "highest_filled_orbital": {"eV": -0.42, "percent_on_the_guest": 1}, "lowest_empty_orbital": {"eV": 0.38, "percent_on_the_guest": 2}}, "-1": {"nearest_atoms_Å": {"S": [2.29, 2.29, 2.31, 2.31, 2.33, 2.33]}, "guest_off_its_site_Å": 0.02, "largest_move_of_a_host_atom_Å": 0.1, "the_cell's_moment_μB": 1, "moment_on_the_guest_μB": 0.03, "highest_filled_orbital": {"eV": 0.0, "percent_on_the_guest": 3}, "lowest_empty_orbital": {"eV": 0.92, "percent_on_the_guest": 4}}, "-2": {"nearest_atoms_Å": {"S": [2.3, 2.3, 2.3, 2.31, 2.31, 2.31]}, "guest_off_its_site_Å": 0.01, "largest_move_of_a_host_atom_Å": 0.1, "the_cell's_moment_μB": 0, "highest_filled_orbital": {"eV": 0.54, "percent_on_the_guest": 3}, "lowest_empty_orbital": {"eV": 1.5, "percent_on_the_guest": 0}}}}, "DD-RSH-CAM": {"moments_and_shares": "Hirshfeld's and Voronoi's, in our DFT code", "nearest_atoms_of_the_replaced_atom_Å": {"S": [2.39, 2.39, 2.39, 2.39, 2.39, 2.39]}, "by_charge": {"0": {"nearest_atoms_Å": {"S": [2.21, 2.21, 2.26, 2.26, 2.28], "Mo": [2.86]}, "guest_off_its_site_Å": 0.51, "largest_move_of_a_host_atom_Å": 0.36, "the_cell's_moment_μB": 2, "moment_on_the_guest_μB": 0.04, "highest_filled_orbital": {"eV": -0.4, "percent_on_the_guest": 1}, "lowest_empty_orbital": {"eV": 0.41, "percent_on_the_guest": 2}}, "-1": {"nearest_atoms_Å": {"S": [2.29, 2.29, 2.32, 2.32, 2.33, 2.33]}, "guest_off_its_site_Å": 0.02, "largest_move_of_a_host_atom_Å": 0.1, "the_cell's_moment_μB": 1, "moment_on_the_guest_μB": 0.03, "highest_filled_orbital": {"eV": 0.03, "percent_on_the_guest": 3}, "lowest_empty_orbital": {"eV": 0.93, "percent_on_the_guest": 4}}, "-2": {"nearest_atoms_Å": {"S": [2.3, 2.3, 2.31, 2.31, 2.31, 2.31]}, "guest_off_its_site_Å": 0.01, "largest_move_of_a_host_atom_Å": 0.09, "the_cell's_moment_μB": 0, "highest_filled_orbital": {"eV": 0.54, "percent_on_the_guest": 3}, "lowest_empty_orbital": {"eV": 1.51, "percent_on_the_guest": 0}}}}}, "structure": {"host": {"relaxed_in": "r²SCAN+rVV10", "relaxed_by": "our DFT code", "cell": {"a": 3.173, "c": 12.436}, "sites": [["Mo", "2c", "1/3", "2/3", 0.25], ["S", "4f", "1/3", "2/3", 0.6249]], "starting_structure": "a measured one from the Crystallography Open Database"}, "defect_in_r²SCAN+rVV10": {"supercell_vectors_Å": [[9.52, 0.0, 0.0], [4.76, 8.244, 0.0], [0.0, 0.0, 12.436]], "the_16_nearest_atoms_from_the_guest_by_charge_Å": {"0, not settled": [["S", 1.29, -1.18, -1.37], ["S", -0.38, 1.71, -1.37], ["S", 1.06, -1.11, 1.67], ["S", -0.43, 1.48, 1.67], ["S", -1.8, -1.04, -0.95], ["Mo", 1.25, 2.55, 0.26], ["Mo", 2.83, -0.19, 0.26], ["S", -2.12, -1.22, 2.03], ["Mo", -1.98, 2.59, 0.26], ["Mo", 1.26, -3.01, 0.26], ["S", 2.85, 1.64, -1.28], ["Mo", -3.6, -0.24, 0.43], ["Mo", -2.01, -3.0, 0.42], ["S", 2.79, 1.61, 1.84], ["S", -3.54, 1.58, -1.21], ["S", -0.41, -3.86, -1.21]], "-1": [["S", -0.01, 1.79, 1.48], ["S", 1.55, -0.92, 1.48], ["S", -1.56, -0.9, 1.48], ["S", 1.55, -0.91, -1.49], ["S", -0.01, 1.8, -1.49], ["S", -1.56, -0.9, -1.49], ["Mo", 1.62, 2.79, 0.0], ["Mo", 3.22, 0.01, 0.0], ["Mo", -1.61, 2.8, -0.01], ["Mo", 1.63, -2.8, 0.0], ["Mo", -3.25, 0.0, 0.0], ["Mo", -1.63, -2.82, 0.0], ["S", 0.01, -3.66, 1.54], ["S", -3.16, 1.84, 1.54], ["S", 0.01, -3.66, -1.55], ["S", -3.16, 1.84, -1.55]], "-2": [["S", -0.01, 1.79, 1.47], ["S", -1.55, -0.9, 1.47], ["S", 1.55, -0.91, 1.47], ["S", -1.55, -0.9, -1.48], ["S", 1.54, -0.91, -1.49], ["S", -0.01, 1.79, -1.49], ["Mo", -1.61, 2.79, -0.01], ["Mo", 1.6, 2.8, -0.01], ["Mo", 3.23, -0.02, -0.01], ["Mo", 1.61, -2.8, -0.01], ["Mo", -3.25, 0.0, -0.01], ["Mo", -1.62, -2.81, -0.01], ["S", 3.16, 1.82, 1.53], ["S", 3.16, 1.82, -1.55], ["S", -3.18, 1.84, 1.53], ["S", -3.17, 1.84, -1.56]]}}}, "notes": {"on all the methods": ["Charges from +2 to −2 were calculated, in a supercell of 54 atoms whose images lie 9.5 Å apart. There, at one mean-value k-point, away from Γ, VASP relaxed 71 defect structures with PBEsol, and then, with r²SCAN+rVV10, the best at each charge that the defect held. A relaxation stops, often at its first step in the second functional, once it is predicted to gain under 4 meV more in the first or 8 meV in the second (16 after its first step), and that gain is counted. One that runs out of steps may have up to 50 meV left. The size correction (after Kumagai and Oba) uses a static permittivity of 5.8 to 14.8 by axis. That correction takes the crystal as uniform, and served for the search's comparisons of sites, structures and spins in PBEsol and r²SCAN+rVV10, and for relaxation energies. For the formation energies and levels it was then replaced, in each functional and supercell, by a like correction for a Gaussian charge in a stack of dielectric slabs, one for each layer, with 0.7 Å of vacuum between them and the same overall permittivities. That includes a dipole across the nearest gap between layers, whose size was matched to the far atoms' potentials. None of the tests against measurements used the slabs. Of the structures in PBEsol, 40 began from random distortions, at charges of +1, 0, −1 and −2, and four of these came to no usable end. Where PBEsol left other forms near the best there, the lowest few were relaxed in r²SCAN+rVV10 too. Last, six in PBEsol began from the best structure of a nearby charge. That stage found no clearly lower state that is counted. Since the first supercell's size can decide between close structures, two more of them, at a charge of −1, were relaxed in r²SCAN+rVV10 in a larger one too. No clearly lower state came of that.", "An electron that might trap itself beside it wasn't sought.", "Only the nearest neighbours are listed, so longer bonds may be left out.", "Every value leaves out spin–orbit coupling, which in r²SCAN+rVV10 hardly changes the host's gap.", "The host was relaxed with its symmetry kept. On a coarser k-mesh that both codes took, VASP's gap with the supercell's PAW files differs from our DFT code's in HSE06 by +0.013 eV (+0.9%), and in DD-RSH-CAM by +0.011 eV (+0.7%).", "DD-RSH-CAM's share of exact exchange comes from the electronic permittivity in r²SCAN, and wasn't made self-consistent. Fitted to the screening in the random-phase approximation on r²SCAN's bands, its inverse range is 1.39 Å⁻¹.", "The search can still miss a lower structure. In 91 settled defects of a random sample, twelve further random starting structures at each charge that they held lowered the least energy at some Fermi level by over 0.1 eV in 11, in r²SCAN's first supercell. The median of those falls was 0.4 eV (17% of the gap), and the largest 1.9 eV. Counting unstable charges too, 27 of 424 states fell by over 0.1 eV. This record's values include no such further random structures.", "To scale any error here, 0.1 eV is 6.8% of this crystal's gap in HSE06. The tests and other runs of ours that the methods' notes cite mostly used earlier builds of the programs."], "on r²SCAN+rVV10": ["Aligned by the mean electrostatic potential, HSE06's valence-band top lies 0.29 eV below r²SCAN+rVV10's, and its conduction-band bottom 0.17 eV above r²SCAN+rVV10's, whose gap is 1.02 eV with the supercell's settings. Unless it is said below, a deep level stays put while those edges move, so its depth changes by that edge's shift.", "With r²SCAN+rVV10, VASP also relaxed the states that are stable or nearly so in a larger supercell, of 114 atoms whose images lie 13.8 Å apart, and corrected them likewise. That changed their energies by +0.01 eV at 0, +0.04 eV at −1 and −0.05 eV at −2. In that cell they and the perfect crystal were last relaxed with four k-points in place of one, which by itself changed their energies by up to 0.02 eV. The results include those changes, while the structures and the relaxation that follows a capture are the first cell's. Any other charge takes the change of the nearest one that was repeated. Counting from the valence-band top, the first cell alone gave (0/−1) at 0.38 eV; (−1/−2) at 0.75 eV.", "No positive state was found to be stable in the gap (though the crossing (+1/0) lies only 0.36 eV inside the valence band).", "At a charge of 0, with two unpaired electrons and 81% of the atoms' spin on four Mo, it has 5 S at 2.22 to 2.28 Å, where Mo had 6 S at 2.40 Å (of which 1 S is now 3.18 Å away), and lies 0.5 Å off the site. At a charge of −1, with one unpaired electron and 79% of the atoms' spin on four Mo, it has 6 S at 2.33 Å, where Mo had 6 S at 2.40 Å. At a charge of −2, it has 6 S at 2.32 Å, where Mo had 6 S at 2.40 Å.", "At a charge of −1 the defect can capture an electron from the conduction-band bottom, which frees 0.82 eV. The atoms then move, by 0.6 amu^½ Å in mass-weighted distance, and give 0.04 eV to phonons, so the emission peaks at 0.78 eV. They relax too little within the cell for the phonons' energy to be told from noise, but by a classical estimate the band is 0.10 eV wide at half its height at 300 K. As it came, that energy is 36 meV, for a Huang–Rhys factor of 1.0, which is only for information. The two states' parabolas cross 4.2 eV up, which is the classical barrier to capture without light. Any error in HSE06's gap passes into these energies. With so little relaxation the barrier can't be told from noise either. In our tests of an earlier version of this method in GaN, emission peaks were 0.15 to 0.9 eV too low, or 4 to 26% of its gap.", "Each layer's mean position in its plane was held, since in a supercell one defect can make whole layers slide, as it couldn't in a large crystal. The spin isn't settled, since in the first supercell, with no unpaired electrons the charge of 0 lies only about 0.05 eV higher than with two.", "These numbers aren't settled, and are only for information. With the Fermi level at the valence-band top, the formation energy came out at 4.55 eV at a charge of +2.", "At a charge of +1, where it isn't stable, the last carriers may be the band's own, which only so small a cell holds near the defect.", "The chemical potentials rest on energies at 0 K in r²SCAN+rVV10, by our DFT code, of the elements, the host and any competing phases, each relaxed within its symmetry and searched for lower magnetic states in small cells. Those phases were picked from lists of known and predicted crystals by earlier calculations and learned potentials' estimates, so one may have been missed. Unmeasured cells that seem to be only the host with a little of the guest weren't counted.", "The formation energy depends only on the difference between the two chemical potentials, and other pairs may give the same."], "on HSE06": ["Our DFT code then relaxed the perfect cell and six of the defect's structures in HSE06, on the same lattice but without dispersion forces. The perfect cell's atoms moved by up to 0.02 Å, which gained 0.14 eV, and the defect's structures were given the same moves beforehand. The valence-band top and the gap of 1.35 eV are HSE06's by our DFT code for the crystal's own cell, whose atoms were relaxed likewise, but on a k-mesh and with its symmetry kept. That narrowed the gap by 0.13 eV.", "At each structure's end our DFT code searched for a lower electronic state, with the net spin free. The atoms were held in that search, so it can miss a state that is lower only once they have moved. At a charge of +2 it found a state 0.13 eV lower, with a net moment of 0.0 μB, which isn't counted, since a carrier is in a band or a wide orbital there, which gains too much by exchange with itself in so small a cell.", "With r²SCAN+rVV10, VASP also relaxed the states that are stable or nearly so in a larger supercell, of 114 atoms whose images lie 13.8 Å apart, and corrected them likewise. That changed their energies by +0.01 eV at 0, +0.04 eV at −1 and −0.05 eV at −2. In that cell they and the perfect crystal were last relaxed with four k-points in place of one, which by itself changed their energies by up to 0.02 eV. HSE06 wasn't run in that cell, and its energies at those charges are given the same changes. Any other charge takes the change of the nearest one that was repeated.", "As the Fermi level rises through the gap, the defect's charge goes from 0 to −1, then −2. (0/−1) lies 0.19 eV above the valence-band top and 1.16 eV below the conduction-band bottom. (−1/−2) lies 0.48 eV above the valence-band top and 0.87 eV below the conduction-band bottom. No positive state was found to be stable in the gap (though the crossing (+1/0) lies only 0.32 eV inside the valence band).", "Counting from the valence-band top, the study from r²SCAN+rVV10's energies, in HSE06's gap of 1.48 eV on r²SCAN's structure, has (0/−1) at 0.42 eV; (−1/−2) at 0.66 eV.", "At a charge of 0, with two unpaired electrons and 79% of the atoms' spin on four Mo, it has 5 S at 2.20 to 2.28 Å, where Mo had 6 S at 2.39 Å (of which 1 S is now 3.16 Å away), and lies 0.5 Å off the site. At a charge of −1, with one unpaired electron and 71% of the atoms' spin on two Mo, it has 6 S at 2.29 to 2.33 Å, where Mo had 6 S at 2.39 Å. At a charge of −2, it has 6 S at 2.30 Å, where Mo had 6 S at 2.39 Å.", "The defect's own relaxation in HSE06 gained 0.01 eV at +2, 0.01 eV at +1, 0.01 eV at 0, 0.03 eV at −1 and 0.01 eV at −2.", "At a charge of −1 the defect can capture an electron from the conduction-band bottom, which frees 0.87 eV. The atoms then move, by 1.1 amu^½ Å in mass-weighted distance, and give 0.07 eV to phonons, so the emission peaks at 0.80 eV. They relax too little within the cell for the phonons' energy to be told from noise, but by a classical estimate the band is 0.15 eV wide at half its height at 300 K. As it came, that energy is 30 meV, for a Huang–Rhys factor of 2.5, which is only for information. The two states' parabolas cross 2.1 eV up, which is the classical barrier to capture without light. Any error in HSE06's gap passes into these energies. With so little relaxation the barrier can't be told from noise either. This hybrid's light, as it's calculated here, wasn't checked against measurement.", "Each layer's mean position in its plane was held, since in a supercell one defect can make whole layers slide, as it couldn't in a large crystal."], "on DD-RSH-CAM": ["Our DFT code then relaxed the perfect cell and six of the defect's structures in DD-RSH-CAM, on the same lattice but without dispersion forces. The perfect cell's atoms moved by up to 0.02 Å, which gained 0.14 eV, and the defect's structures were given the same moves beforehand. The valence-band top and the gap of 1.38 eV are DD-RSH-CAM's by our DFT code for the crystal's own cell, whose atoms were relaxed likewise, but on a k-mesh and with its symmetry kept. That narrowed the gap by 0.11 eV. DD-RSH-CAM's share of exact exchange falls from 100% at short range to 8% at long range, which is the inverse of the crystal's electronic permittivity, and is half way between at 0.3 Å. Where a band edge is made of d levels whose shell isn't full, DD-RSH-CAM's gap can be far too wide: by 1 to 3 eV in the monoxides from MnO to NiO (Liu et al., 2020, J. Phys.: Condens. Matter 32, 015502). In our tests it is 0.7 eV too wide in TiO₂, whose shell is empty, and in LiCoO₂, whose cobalt has no moment, it is 6.5 eV where HSE06 gives 4.2.", "At each structure's end our DFT code searched for a lower electronic state, with the net spin free. The atoms were held in that search, so it can miss a state that is lower only once they have moved. At a charge of +2 it found a state 0.10 eV lower, with a net moment of 0.0 μB, which isn't counted, since a carrier is in a band or a wide orbital there, which gains too much by exchange with itself in so small a cell.", "With r²SCAN+rVV10, VASP also relaxed the states that are stable or nearly so in a larger supercell, of 114 atoms whose images lie 13.8 Å apart, and corrected them likewise. That changed their energies by +0.01 eV at 0, +0.04 eV at −1 and −0.05 eV at −2. In that cell they and the perfect crystal were last relaxed with four k-points in place of one, which by itself changed their energies by up to 0.02 eV. DD-RSH-CAM wasn't run in that cell, and its energies at those charges are given the same changes. Any other charge takes the change of the nearest one that was repeated.", "As the Fermi level rises through the gap, the defect's charge goes from 0 to −1, then −2. (0/−1) lies 0.22 eV above the valence-band top and 1.15 eV below the conduction-band bottom. (−1/−2) lies 0.51 eV above the valence-band top and 0.87 eV below the conduction-band bottom. No positive state was found to be stable in the gap (though the crossing (+2/0) lies only 0.44 eV inside the valence band).", "Counting from the valence-band top, the study from r²SCAN+rVV10's energies, in HSE06's gap of 1.5 eV, has (0/−1) at 0.42 eV; (−1/−2) at 0.66 eV. That puts (0/−1) 1.06 eV and (−1/−2) 0.82 eV below HSE06's conduction-band bottom.", "At a charge of 0, with two unpaired electrons and 79% of the atoms' spin on four Mo, it has 5 S at 2.21 to 2.28 Å, where Mo had 6 S at 2.39 Å (of which 1 S is now 3.16 Å away), and lies 0.5 Å off the site. At a charge of −1, with one unpaired electron and 70% of the atoms' spin on two Mo, it has 6 S at 2.29 to 2.33 Å, where Mo had 6 S at 2.39 Å. At a charge of −2, it has 6 S at 2.31 Å, where Mo had 6 S at 2.39 Å.", "In DD-RSH-CAM some of the charge is in a band at a charge of +1, so that state is left out.", "The defect's own relaxation in DD-RSH-CAM gained 0.01 eV at +2, 0.01 eV at 0, 0.02 eV at −1 and 0.01 eV at −2.", "At a charge of −1 the defect can capture an electron from the conduction-band bottom, which frees 0.87 eV. The atoms then move, by 1.1 amu^½ Å in mass-weighted distance, and give 0.08 eV to phonons, so the emission peaks at 0.79 eV. They relax too little within the cell for the phonons' energy to be told from noise, but by a classical estimate the band is 0.15 eV wide at half its height at 300 K. As it came, that energy is 30 meV, for a Huang–Rhys factor of 2.5, which is only for information. The two states' parabolas cross 2.1 eV up, which is the classical barrier to capture without light. Any error in DD-RSH-CAM's gap passes into these energies. With so little relaxation the barrier can't be told from noise either. This hybrid's light, as it's calculated here, wasn't checked against measurement.", "Each layer's mean position in its plane was held, since in a supercell one defect can make whole layers slide, as it couldn't in a large crystal."]}, "run_times": ["HSE06 single point, with a search for lower states, in our DFT code (54 atoms): 192 s on 8 vCPUs (AMD EPYC).", "HSE06 relaxation, with a search for lower states, in our DFT code, 7 runs (54 atoms): 106 to 1,612 s each on 8 vCPUs (AMD EPYC, Intel Xeon).", "HSE06 band edges of the host in our DFT code (6 atoms): 6 s on 16 vCPUs (AMD EPYC).", "HSE06 relaxation of the host's own cell in our DFT code (6 atoms): 13 s on 8 vCPUs (AMD EPYC).", "HSE06 band edges of the host in our DFT code (6 atoms): 16 s on 8 vCPUs (Intel Xeon).", "DD-RSH-CAM single point, with a search for lower states, in our DFT code (54 atoms): 242 s on 8 vCPUs (AMD EPYC).", "DD-RSH-CAM relaxation, with a search for lower states, in our DFT code, 7 runs (54 atoms): 112 to 1,584 s each on 8 vCPUs (AMD EPYC, Intel Xeon).", "DD-RSH-CAM band edges of the host in our DFT code (6 atoms): 6 s on 16 vCPUs (AMD EPYC).", "DD-RSH-CAM relaxation of the host's own cell in our DFT code (6 atoms): 11 s on 8 vCPUs (AMD EPYC).", "DD-RSH-CAM band edges of the host in our DFT code (6 atoms): 17 s on 8 vCPUs (Intel Xeon).", "HSE06 single point, with a search for lower states, in our DFT code (54 atoms): 10 s on one H100.", "DD-RSH-CAM single point, with a search for lower states, in our DFT code (54 atoms): 11 s on one H100.", "HSE06 single point of a reference in our DFT code, 2 runs (1 to 2 atoms): 7 to 11 s each on 8 vCPUs (AMD EPYC).", "r²SCAN+rVV10 single point, with a search for lower states, in our DFT code, 4 runs (54 atoms): 63 to 183 s each on 8 vCPUs (AMD EPYC).", "r²SCAN+rVV10 single point of a reference in our DFT code, 2 runs (1 to 2 atoms): 3 to 4 s each on 8 vCPUs (AMD EPYC).", "G₀W₀ of the host in our DFT code (6 atoms): 5 s on 32 vCPUs (AMD EPYC).", "G₀W₀ of a doped supercell in our DFT code (54 atoms): 64 s on 16 vCPUs (AMD EPYC)."]}